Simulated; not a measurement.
{"formula": "Ti13O22", "space_group": "P-1", "property": "effective masses", "method": {"name": "r²SCAN+U without spin–orbit coupling or phonons, as the bare bands' conductivity masses, averaged over each edge's carriers at 300 K", "program": "The DFT code and BoltzTraP2 26.3.1"}, "notes": ["A carrier's mass is the harmonic mean over directions.", "The distance to the next band is the least at one k-point, among the states within 0.1 eV of the edge.", "The moments are held in their order, which a real crystal may have lost at 300 K. Another order, even of nearly the same energy, can halve or double a heavy mass.", "Values are capped at 50 mₑ. A heavier mass is only rough, and the interpolation's noise can make it far too light.", "These masses can depend strongly on the U, and with the same U two codes differed by a quarter in one of our tests. Real carriers in such a crystal may hop as small polarons, which are left out.", "The remaining notes are on the crystal's structure and ground state.", "r²SCAN+U can choose the wrong magnetic order, or give one to a crystal that really has none.", "A U can give moments to a compound with one d electron that really has none, as it does the metal SrVO₃, and VO₂, whose ions really pair.", "With a U, an order of the d orbitals can distort a crystal far more than it really does."], "caution": "Some of these results are doubtful; see the notes after them.", "structure": {"cell": {"a": 7.729, "b": 7.733, "c": 14.009, "alpha": 89.83, "beta": 89.86, "gamma": 83.89}, "sites": [["Ti", "1a", 0, 0, 0], ["Ti", "1h", 0.5, 0.5, 0.5], ["Ti", "2i", 0.0367, 0.4325, 0.1492], ["Ti", "2i", 0.0674, 0.4622, 0.3498], ["Ti", "2i", 0.0735, 0.1861, 0.8139], ["Ti", "2i", 0.1762, 0.8318, 0.6544], ["Ti", "2i", 0.1847, 0.0721, 0.186], ["Ti", "2i", 0.2254, 0.2288, 0.4997], ["Ti", "2i", 0.2766, 0.2768, 0.9999], ["Ti", "2i", 0.3112, 0.4296, 0.6869], ["Ti", "2i", 0.329, 0.6729, 0.1576], ["Ti", "2i", 0.4286, 0.3138, 0.3126], ["Ti", "2i", 0.4351, 0.0356, 0.8483], ["Ti", "2i", 0.4609, 0.063, 0.648], ["O", "2i", 0.0085, 0.2511, 0.4148], ["O", "2i", 0.0254, 0.9761, 0.7446], ["O", "2i", 0.0483, 0.2223, 0.0788], ["O", "2i", 0.1063, 0.6283, 0.24], ["O", "2i", 0.1075, 0.3846, 0.5977], ["O", "2i", 0.1189, 0.3887, 0.9016], ["O", "2i", 0.1251, 0.6045, 0.7429], ["O", "2i", 0.1375, 0.8614, 0.1021], ["O", "2i", 0.1989, 0.3026, 0.2482], ["O", "2i", 0.2241, 0.0494, 0.9201], ["O", "2i", 0.2345, 0.01, 0.5785], ["O", "2i", 0.2488, 0.4943, 0.0823], ["O", "2i", 0.278, 0.4549, 0.4183], ["O", "2i", 0.3034, 0.1994, 0.749], ["O", "2i", 0.355, 0.6455, 0.6079], ["O", "2i", 0.3672, 0.8897, 0.2376], ["O", "2i", 0.3804, 0.1175, 0.4014], ["O", "2i", 0.3886, 0.1181, 0.0979], ["O", "2i", 0.391, 0.8706, 0.7442], ["O", "2i", 0.4458, 0.294, 0.5769], ["O", "2i", 0.4767, 0.5242, 0.2403], ["O", "2i", 0.4935, 0.2503, 0.9174]], "relaxed_in": "r²SCAN+U (U = 1.4 eV on Ti)", "starting_structure": "a calculated one from the Materials Project"}, "values": {"electron_mass_mₑ": 35, "electron_masses_by_direction_mₑ": {"at 18° from [111]": 28, "at 18° from the normal to the ac plane": 34, "at 13° from [10−1]": 47}, "electron_density_of_states_mass_mₑ": 12, "effective_density_of_conduction_states_at_300_K_per_cm3": 1e+21, "distance_to_the_next_conduction_band_of_its_spin_eV": 0.0, "hole_mass_mₑ": 49, "hole_masses_by_direction_mₑ": {"at 13° from [11−1]": 33, "at 18° from the normal to the ac plane": 47, "at 19° from [101]": "over 50"}, "hole_density_of_states_mass_mₑ": 13, "effective_density_of_valence_states_at_300_K_per_cm3": 1.2e+21, "distance_to_the_next_valence_band_of_its_spin_eV": 0.01}, "ground_state": {"method": "r²SCAN+U", "program": "dft", "energy_above_hull_meV_per_atom": 38, "magnetic_order": "antiferromagnetic", "kind_of_order_is_decided_in_this_method": false}, "notes_on_the_results": {"notes": ["Holes: 33.4 mₑ at 13° from [11−1], 47.1 at 18° from the normal to the ac plane and 97 at 19° from [101], with a harmonic mean of 48.8. Their density-of-states mass, with all bands and valleys, is 12.9 mₑ. At the edge's own wavevector, the next band of its spin lies 0.05 eV lower. Among the states within 0.1 eV of the edge, that vertical distance falls to about 0.01 eV.", "The gap of these bands, 0.78 eV, is well under HSE06's, 1.43, but HSE06 can overstate the gaps of such compounds, so either may be the nearer.", "The magnetic cell is twice as large as the crystal's primitive cell. That folds the bands, so the next band can be the same one, brought from another wavevector.", "A check of the slopes at some points suggests that the interpolation makes the electrons about 13% too heavy.", "The remaining notes are on the crystal's structure and ground state.", "The crystal's relaxation began in space group Cmce with 70 atoms in the primitive cell, and didn't keep that symmetry.", "The magnetic order is undecided, since the lowest states are too close to rank with confidence.", "Against the structure on which the magnetic orders were first compared, the lowest one's relaxation shifts atoms by up to 0.09 Å."], "on_the_method": {"known_error": "We have no test on magnets or on bands as narrow as its electrons' and holes', whose masses depend strongly on the functional and the U, and whose real carriers often hop as small polarons."}}, "run_times": {"this_property": ["r²SCAN+U single point with band energies, 7 runs (140 atoms, 24 k-points, spin-polarised): from 3.1 min (bands at 2 k-points) to 39 min (bands at 160 k-points) on 16 vCPUs, summing to 2.5 h.", "BoltzTraP2, band interpolation and Boltzmann transport (140 atoms, 92 bands, 92 irreducible k-points): 7 s on 4 vCPUs (Intel Xeon).", "Together these used 40 vCPU-hours."]}}